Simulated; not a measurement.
{"formula": "In3AsSe2S", "space_group": "Pmn2_1", "property": "large polarons", "method": {"name": "r²SCAN+rVV10, by Fröhlich's model and Feynman's solution of it, from the band masses, the Born charges and the vibrations at Γ, with the response to a field in r²SCAN", "program": "dft", "known_error": "In our tests on six simple semiconductors and halides, the electrons' coupling lay within 20% of the value that follows from measurements in five (listed by Devreese, arXiv:cond-mat/0004497) and was half of it in CuCl (whose measured phonon we took from memory), and holes, edges of d or f bands and compounds of Pb, Bi or Po weren't tested."}, "notes": ["Spin–orbit coupling is left out. Where an edge is made of the levels of In or As or Se, other than s levels, it can change that carrier's mass severalfold, and the other values change with the mass.", "Masses are in electron masses, at the polar phonons' energy from each band edge, and α is the Fröhlich coupling. The model leaves out short-range forces, which can trap a carrier whatever its α.", "Here k is in the reciprocal vectors of the cell that is given."], "caution": "Some of these results are doubtful; see the notes after them.", "structure": {"cell": {"a": 4.116, "b": 16.499, "c": 5.856}, "sites": [["In", "2a", 0, 0.0679, 0], ["In", "2a", 0, 0.5658, 0.0231], ["In", "2a", 0, 0.8007, 0.0222], ["As", "2a", 0, 0.9323, 0.7688], ["Se", "2a", 0, 0.4264, 0.8072], ["Se", "2a", 0, 0.6832, 0.7476], ["S", "2a", 0, 0.1975, 0.7792]], "relaxed_in": "r²SCAN+rVV10", "starting_structure": "a calculated one, made by putting other elements into a structure from the Materials Project or the Crystallography Open Database and relaxing it with the learned potential PET-OMat"}, "values": {"electron_frohlich_coupling": null, "electron_polaron_binding_meV": null, "electron_polaron_mass_m_e": null, "hole_frohlich_coupling": null, "hole_polaron_binding_meV": null, "hole_polaron_mass_m_e": null, "mean_longitudinal_polar_phonon_meV": null}, "ground_state": {"method": "r²SCAN+rVV10", "program": "dft", "energy_above_hull_meV_per_atom": 36, "magnetic_order": "none"}, "notes_on_the_results": {"notes": ["A polar vibration is so soft that the coupling depends on small errors in the forces. The lowest polar one lies at 15 cm⁻¹, and its kinetic energy is 59% In, 26% Se and 11% As. Adding (2.5 meV)² to the square of each vibration's energy changes the coupling by more than our limit of 8%.", "ε∞ is 7.51 and ε₀ is 12.4, and 1/ε∞ − 1/ε₀, as a mean over directions, is 0.0507. The longitudinal polar modes that screen most lie between 4 and 39 meV. One mean stands for them only roughly. Of all this, only ε∞ counts as a value.", "Electrons, at Γ: the conductivity mass is 0.12, and α uses ⟨√m⟩² = 0.12. Summed over the polar modes, α is 0.53, and with a mean phonon of 18 meV the length √(ħ/2mω) is 41.9 Å. The polaron is bound by 9.6 meV, and its mass is 0.13. None of these numbers for the electrons counts as a value, since they rest on that soft vibration.", "Holes, at the zone-boundary point k = (0, 0.5, 0): the conductivity mass is 1.1, and α uses ⟨√m⟩² = 1.7, over 2 bands. Summed over the polar modes, α is 1.73, and with a mean phonon of 20 meV the length √(ħ/2mω) is 10.6 Å. The polaron is bound by 35.3 meV, and its mass is 2.2. With the band's anisotropy, the coupling is taken to add to the polaron's mass as α = 3.36 would in a round band. The bands' mixing, which is left out, would make the polaron heavier. By direction and band, the masses run from about 0.29 to 24 or more, so one mass stands for them only roughly. None of these numbers for the holes counts as a value, since they rest on that soft vibration.", "The lowest vibration at Γ, at 15 cm⁻¹, is too near zero to tell whether the crystal would distort.", "With so narrow a calculated gap, ε∞ and a light band's mass can be far off, and the polarons' values with them.", "The remaining notes are on the crystal's structure and ground state.", "In r²SCAN+rVV10, a gap as narrow as this crystal's is often half the real one, or less."]}, "run_times": {"this_property": ["r²SCAN+rVV10 finite-difference Γ-point phonons with their ground state, 2 runs (14 atoms): 4.8 min (112 k-points) and 14 min (420 k-points) on 16 vCPUs (AMD EPYC).", "r²SCAN DFPT permittivity and Born charges with their ground state (14 atoms, 112 k-points, further k-points of its own for the field's response): 88 s on 16 vCPUs (AMD EPYC).", "r²SCAN+rVV10 single point with band energies, 2 runs (14 atoms, 72 k-points, bands at 56 k-points): 21 to 25 s each on 16 vCPUs (AMD EPYC).", "Together these used 5.7 vCPU-hours."]}}